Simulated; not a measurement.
{"formula": "GeF2", "space_group": "P2_12_12_1", "property": "Seebeck coefficient against doping and temperature", "of": {"carriers": "holes"}, "method": {"name": "Boltzmann equation at a constant relaxation time, on HSE06's bands with spin–orbit coupling, as our own script fitted them to its levels and r²SCAN's", "program": "The DFT code and BoltzTraP2 26.3.1", "known_error": "In our only tests with gaps over 1 eV in r²SCAN, on three oxides and TiCoSb, whose gaps reach 2.2 eV, it fell short of all 14 measured coefficients, typically by a third. Our checks add no k-points between the lines that a note describes, so a value can occasionally be off by several times what they show, above all where many bands cross near an edge, as in a supercell."}, "notes": ["Each mass is that of one parabolic band with as many holes and the same conductivity or Seebeck coefficient.", "The values without an axis are for grains of all orientations side by side.", "While one sign of carrier conducts, the coefficient depends on how the relaxation time changes with energy, and not on its length. The second set of values has scattering in proportion to the density of states, which in doped crystals missed measurements by more, nearly always falling short, and sometimes had the wrong sign.", "Doping only moves the Fermi level in the static crystal's bands, which is crude at 10²¹ per cm³. Phonon drag and polarons are left out, and whether the crystal can be so doped or so heated isn't calculated.", "The remaining notes are on the crystal's structure and ground state.", "The gap of a halide in r²SCAN+rVV10 is typically 25 to 35% too narrow, by our tests."], "caution": "Some of these results are doubtful; see the notes after them.", "values": {"net_doping_per_cm3": [1e+18, 1e+19, 1e+20, 1e+21], "seebeck_coefficient_microvolt_per_K": {"300 K": [584, 386, 198, 65], "600 K": [680, 482, 288, 121], "900 K": [739, 541, 345, 165]}, "seebeck_coefficient_with_scattering_by_density_of_states_microvolt_per_K": {"300 K": [533, 336, 150, 29], "600 K": [620, 422, 228, 64], "900 K": [672, 474, 278, 98]}, "seebeck_coefficient_by_axis_microvolt_per_K": {"a": {"300 K": [578, 380, 192, 56], "600 K": [667, 469, 274, 104], "900 K": [718, 519, 323, 139]}, "b": {"300 K": [587, 389, 200, 69], "600 K": [686, 488, 294, 129], "900 K": [750, 552, 356, 178]}, "c": {"300 K": [584, 386, 198, 66], "600 K": [680, 482, 288, 120], "900 K": [737, 538, 342, 160]}}, "conductivity_over_relaxation_time_1e18_per_ohm_m_s": {"300 K": [0.014, 0.14, 1.4, 12], "600 K": [0.012, 0.12, 1.2, 11], "900 K": [0.011, 0.11, 1.1, 9.7]}, "conductivity_over_relaxation_time_by_axis_1e18_per_ohm_m_s": {"a": {"300 K": [0.0091, 0.091, 0.88, 6.7], "600 K": [0.0076, 0.076, 0.74, 6.0], "900 K": [0.0062, 0.062, 0.61, 5.0]}, "b": {"300 K": [0.017, 0.17, 1.7, 16], "600 K": [0.016, 0.16, 1.6, 15], "900 K": [0.015, 0.15, 1.5, 14]}, "c": {"300 K": [0.015, 0.15, 1.4, 13], "600 K": [0.013, 0.13, 1.3, 12], "900 K": [0.012, 0.12, 1.2, 10]}}, "fermi_level_below_the_valence_band_top_eV": {"300 K": [-0.11, -0.05, 0.02, 0.16], "600 K": [-0.28, -0.16, -0.03, 0.14], "900 K": [-0.48, -0.3, -0.11, 0.1]}, "conductivity_mass_in_electron_masses": {"300 K": [2.0, 2.0, 2.1, 2.4], "600 K": [2.3, 2.3, 2.3, 2.6], "900 K": [2.6, 2.6, 2.6, 2.9]}, "seebeck_mass_in_electron_masses": {"300 K": [2.0, 2.0, 2.0, 2.2], "600 K": [2.1, 2.1, 2.1, 2.3], "900 K": [2.2, 2.2, 2.2, 2.3]}, "highest_power_factor_over_relaxation_time_1e10_W_per_m_K2_s": {"300 K": 5.9, "600 K": 16, "900 K": 26}, "doping_at_that_power_factor_per_cm3": {"300 K": 3e+20, "600 K": 8e+20, "900 K": 1e+21}, "seebeck_coefficient_at_that_power_factor_microvolt_per_K": {"300 K": 129, "600 K": 137, "900 K": 165}, "gap_of_these_bands_eV": 5.15}, "structure": {"cell": {"a": 4.458, "b": 5.118, "c": 8.02}, "sites": [["Ge", "4a", 0.2479, 0.0052, 0.1271], ["F", "4a", 0.0399, 0.5886, 0.5275], ["F", "4a", 0.0691, 0.2337, 0.2841]], "relaxed_in": "r²SCAN+rVV10", "starting_structure": "a measured one from the Crystallography Open Database"}, "ground_state": {"method": "r²SCAN+rVV10", "program": "dft", "energy_above_hull_meV_per_atom": 21, "magnetic_order": "none"}, "notes_on_the_results": {"notes": ["The bands are r²SCAN's, corrected by a fit to HSE06's own levels at 40 k-points. Near the edges the fit misses a point that is left out of it by about 1 meV, on average.", "The bands have a gap of 5.15 eV, against a gap of 4.43 eV in r²SCAN with spin–orbit coupling.", "Within 0.3 eV of their top, the valence bands have maxima at Γ (one valley).", "The sums count the calculated bands' states within 1.2 eV of the band edges, with BoltzTraP2's limit on the Fermi function's argument (fd._FD_XMAX) set to 60. For the second set, our script finds the mean squared velocity at each energy in bins of 0.005 meV, on up to eight randomly shifted k-meshes.", "BoltzTraP2 interpolated the bands from 555 k-points that symmetry leaves distinct, and misses further points near the edges by about 3 meV. The crystal's lattice planes lie up to 8.0 Å apart, so each k-point near a band edge was put on a line of 16 across the zone, at right angles to those planes. As a check, the sums were repeated with lines of half as many, and with a Fourier series that is smoother from one line to the next, each time with other random shifts. That changes the given tables of Seebeck coefficients and conductivities by 5% or less, with a coefficient's size taken as at least 86 μV/K and at most 500.", "The highest power factor is sought among the dopings of 10¹⁷ to 10²¹ per cm³ that give the coefficient the carriers' own sign, and leave the Fermi level within 0.5 eV of the gap. At 900 K it is still rising at one of those limits.", "The remaining notes are on the crystal's structure and ground state.", "Its volume ends 9% smaller than in the measured structure from which it began. The calculation leaves out thermal and zero-point expansion."]}, "run_times": {"this_property": ["r²SCAN single point, 2 runs (12 atoms): 8 s (48 k-points) and 17 s (224 k-points) on 4 vCPUs (AMD EPYC).", "r²SCAN single point with band energies, 2 runs (12 atoms, 48 k-points): 12 s (bands at 34 k-points) and 19 s (bands at 88 k-points) on 4 vCPUs (AMD EPYC).", "r²SCAN+SOC single point with band energies, 8 runs (12 atoms, 48 k-points): from 12 s (bands at 10 k-points) to 38 s (bands at 113 k-points) on 16 vCPUs, summing to 3.8 min.", "Gaussian-process model of a hybrid's correction to the bands, 3 runs: 1 to 2 s each on 4 vCPUs (AMD EPYC), summing to 5 s.", "HSE06+SOC single point with band energies, 2 runs (12 atoms, 24 k-points, light settings): 2.7 min (bands at 12 k-points) and 5.6 min (bands at 18 k-points) on 16 vCPUs.", "BoltzTraP2, band interpolation and Boltzmann transport, 3 runs (12 atoms, 16 bands): from 27 s to 30 s (both of those: 555 irreducible k-points) on 4 vCPUs (AMD EPYC), summing to 86 s.", "BoltzTraP2, band interpolation and search for valleys (12 atoms, 16 bands, 220 irreducible k-points): 3 s on 4 vCPUs (AMD EPYC).", "Together these used 3.4 vCPU-hours."]}}